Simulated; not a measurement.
{"formula": "MgAl2O4", "space_group": "Fd-3m", "property": "Raman spectrum", "method": {"name": "harmonic modes at Γ, from force constants, Born charges and Raman tensors by perturbation theory in r²SCAN, with Placzek's formula for a powder's areas at 532 nm and 300 K, off resonance", "program": "The DFT code for the Raman tensors, 0.2.0 for the vibrations, the Born charges and the permittivity, and 0.2.0 for the crystal's structure, with our own scripts for the modes, their symmetries and their areas", "known_error": "In our tests on 40 insulators, half of 110 measured Raman lines were met within 1.4%, and nine in ten within 7%; the line of largest area was the one that is measured strongest in 8 of 10 crystals (whose spectra we took from memory), and no efficiency was set against a measured one."}, "notes": ["Strongest means of largest area. Widths aren't calculated, and a narrow line may stand taller.", "The remaining notes are on the crystal's structure and ground state.", "The gap in r²SCAN is typically 20 to 30% too narrow, by our tests."], "structure": {"origin_choice": 2, "cell": {"a": 8.084}, "sites": [["Mg", "8a", 0.125, 0.125, 0.125], ["Al", "16d", 0.5, 0.5, 0.5], ["O", "32e", 0.2636, 0.2636, 0.2636]], "relaxed_in": "r²SCAN", "starting_structure": "a measured one from the Crystallography Open Database"}, "values": {"lines_allowed_by_symmetry": 5, "strongest_line_cm-1": 409, "strongest_line_percent_of_area": 71, "strongest_line_efficiency_1e-9_per_cm_per_sr": 12, "total_efficiency_1e-9_per_cm_per_sr": 17, "lines": [{"frequency_cm-1": 315, "symmetry": "T2g", "area_percent_of_strongest": 4, "kinetic_energy_and_motion": "Mg 70%, O 30%"}, {"frequency_cm-1": 409, "symmetry": "Eg", "area_percent_of_strongest": 100, "kinetic_energy_and_motion": "O 100%"}, {"frequency_cm-1": 671, "symmetry": "T2g", "area_percent_of_strongest": 28, "kinetic_energy_and_motion": "O 94%"}, {"frequency_cm-1": 769, "symmetry": "A1g", "area_percent_of_strongest": 10, "kinetic_energy_and_motion": "O 100%; stretches Mg–O and Al–O"}], "other_lines_cm-1": [560], "optical_modes_by_where_symmetry_allows_them": {"Raman": "A1g + Eg + 3T2g", "infrared": "4T1u", "neither Raman nor infrared": "2A2u + 2Eu + T1g + 2T2u"}, "mean_electronic_permittivity": 2.9}, "measured": ["The measured highest Raman-active phonon that isn't an LO mode is 768 cm⁻¹, at room temperature, by Raman spectroscopy, on a single crystal (D’Ippolito et al., Journal of Raman Spectroscopy, 2015).", "A measured frequency includes anharmonicity, which a harmonic one leaves out, and a mode that the measurement doesn't see can lie higher.", "Measured: electronic permittivity 2.95 (square of refractive index, labelled sodium D line).", "Measured: electronic permittivity 2.96 (square of refractive index).", "Measured: electronic permittivity 3 (square of refractive index)."], "ground_state": {"method": "r²SCAN", "program": "dft", "energy_above_hull_meV_per_atom": 0, "magnetic_order": "none"}, "notes_on_the_results": {"notes": ["Of the 5 lines, 4 are described in full. What is described has about 99% of the area, and takes in every line that has 3% of the strongest one's area or more.", "A separate calculation of its harmonic spectrum, by frozen waves, found no imaginary mode at its own wavevectors.", "The structure was relaxed with older ones. The vibrations, the Born charges and the permittivity have the older ones too."]}, "run_times": {"this_property": ["r²SCAN DFPT Γ-point phonons, permittivity and Born charges with their ground state (14 atoms, 4×4×4 k-mesh, 4×4×4 k-mesh for the field's response in a reduced basis): 1.9 min on 4 vCPUs (Intel Xeon).", "r²SCAN DFPT Raman tensors and χ⁽²⁾ with their ground state (14 atoms, 3×3×3 k-mesh, further k-points of its own for the field's response): 14 s on 16 vCPUs (Intel Xeon).", "Together these used 11 vCPU-minutes."]}}